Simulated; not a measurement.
{"formula": "Th2Fe17", "space_group": "R-3m", "property": "orbital make-up of the electronic states", "method": {"name": "r²SCAN, with Löwdin's projections of the states", "program": "our DFT code", "known_error": "In our tests on 61 crystals, our DFT code and VASP agreed within 0.05 eV on a centre and 1 point on a share nine times in ten, but another choice of orbitals often changes a share by 10 to 60% of itself, and typically moves a centre by 0.1 eV, or by 0.3 for an early metal's d and 0.7 for a metal's p."}, "notes": ["Our DFT code projects the states on free atoms' orbitals, made orthogonal by Löwdin's method, and our own script averages over energy, so counts and shares are approximate.", "A shell's centre is the mean energy of the middle 80% of its filled states, over all its element's atoms, and its marks are the means around their 10% and 90% points. Its count includes its share of the bonds, so a formally empty shell has one too.", "Energies are from the Fermi level, and states are counted down to −12 eV, or −17 for Th 6d. A shell may have gaps between its marks, so its centre is a mean and needn't be a level. Weight in a distant band can pull a mark far out, and the centre too.", "Densities of states are of both spins, and are converged to about 5%, except beside narrow peaks and in dips. Those at the Fermi level are averaged over about 0.1 eV, so beside a steep edge they take in its tail.", "The rest of the states lies in shells that aren't named, such as most elements' outer s, or in no orbital, as between the atoms. Most metals' empty p shells aren't projected on, so their neighbours' counts and shares take in part of that weight.", "The d shell of Th is wide enough to take in part of the neighbours' states, so its weight in the filled states and at the Fermi level can be too high.", "The f shell of Th is empty in the free atom, so its count is mixed in from other states, and its weight in the filled states and at the Fermi level depends much on the projection.", "These states are calculated without spin–orbit coupling, which would split Th 5f and Th 6d.", "The remaining notes are on the crystal's structure and ground state.", "r²SCAN puts the magnetic metals Cr, Fe and Co too low in energy beside many of their compounds, so one that has been made can seem unstable, most of all where that element is among its competing phases.", "r²SCAN can give a metal moments that are too large, or that the real one lacks, and can choose the wrong order."], "structure": {"cell": {"a": 8.563, "c": 12.672}, "sites": [["Th", "6c", 0, 0, 0.3381], ["Fe", "6c", 0, 0, 0.0942], ["Fe", "9d", 0.5, 0, 0.5], ["Fe", "18f", 0.2914, 0, 0], ["Fe", "18h", 0.1652, 0.8348, 0.1736]], "relaxed_in": "r²SCAN", "starting_structure": "a measured one from the Crystallography Open Database"}, "values": {"filled_shells": {"Th 6d": {"electrons_per_atom": 3.3, "centre_eV": -2.63, "lower_mark_eV": -5.0, "upper_mark_eV": -0.7}, "Th 5f": {"electrons_per_atom": 0.6, "centre_eV": -1.55, "lower_mark_eV": -3.7, "upper_mark_eV": -0.2}, "Fe 3d": {"electrons_per_atom": 6.7, "centre_eV": -2.54, "lower_mark_eV": -4.4, "upper_mark_eV": -0.9}}, "states_at_the_fermi_level_per_eV_per_atom": 0.63, "mean_states_per_eV_per_atom_in_ranges_from_the_fermi_level": {"−1.5 to 0 eV": 1.25, "−0.3 to 0 eV": 0.6, "0 to 0.3 eV": 0.68, "0 to 1.5 eV": 0.8}, "shares_at_the_fermi_level_percent": {"Fe 3d": 67, "Th 6d": 7, "Th 5f": 4, "the rest": 22}, "states_at_the_fermi_level_per_eV_per_atom_of_its_element": {"Th 6d": 0.44, "Th 5f": 0.23, "Fe 3d": 0.47}}, "ground_state": {"method": "r²SCAN", "program": "our DFT code", "energy_above_hull_meV_per_atom": 13, "magnetic_order": "ferromagnetic"}, "notes_on_the_results": {"notes": ["Within 1.5 eV of the Fermi level the density of states, per eV and atom and averaged over about 0.1 eV, is highest (1.94) at −1.20 eV. Within 1.5 eV of the Fermi level it is lowest (0.59) at −0.25 eV."]}, "run_times": {"this_property": ["Our DFT code, r²SCAN single point with density of states (19 atoms, 6×6×6 k-mesh, 10×10×10 k-mesh for the density of states, spin-polarised): 1.8 min on 16 vCPUs (AMD EPYC)."]}}